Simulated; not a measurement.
{"formula": "Ca3AgAl3", "space_group": "C2/m", "property": "electric field gradients and quadrupole couplings", "method": {"name": "r²SCAN", "program": "dft", "known_error": "In our tests on 74 crystals, 83 quadrupole couplings of various elements lay typically 10% from the measured ones, and within 25% four times in five, though small ones can be far off."}, "notes": ["The gradients are for atoms at rest. Vzz is the tensor's principal value of largest size. A coupling is the size of eQVzz/h, for the isotope's tabulated quadrupole moment Q (Stone, IAEA, INDC(NDS)-0833, 2021). A site's number counts its element's sites in the structure's order."], "caution": "Some of these results are doubtful; see the notes after them.", "values": {"sites": {"Ca1": {"Vzz_1e21_V_per_m2": 1.13, "asymmetry": 0.46, "isotope": "43Ca", "quadrupole_coupling_size_MHz": 1.12, "highest_NQR_line_MHz": 0.234}, "Ca2": {"Vzz_1e21_V_per_m2": -0.42, "asymmetry": 0.15, "isotope": "43Ca", "quadrupole_coupling_size_MHz": 0.416, "highest_NQR_line_MHz": 0.089}, "Ca3": {"Vzz_1e21_V_per_m2": 0.56, "asymmetry": 0.91, "isotope": "43Ca", "quadrupole_coupling_size_MHz": 0.55, "highest_NQR_line_MHz": 0.107}, "Ag": {"Vzz_1e21_V_per_m2": 4.89, "asymmetry": 0.09}, "Al1": {"Vzz_1e21_V_per_m2": -1.53, "asymmetry": 0.84, "Vzz_axis": "along b", "isotope": "27Al", "quadrupole_coupling_size_MHz": 5.44, "highest_NQR_line_MHz": 1.48}, "Al2": {"Vzz_1e21_V_per_m2": -1.03, "asymmetry": 0.01, "Vzz_axis": "at 36° to its shortest bond (to Al)", "isotope": "27Al", "quadrupole_coupling_size_MHz": 3.66, "highest_NQR_line_MHz": 1.1}, "Al3": {"Vzz_1e21_V_per_m2": -1.1, "asymmetry": 0.01, "Vzz_axis": "along c", "isotope": "27Al", "quadrupole_coupling_size_MHz": 3.89, "highest_NQR_line_MHz": 1.17}}}, "structure": {"cell": {"a": 11.038, "b": 4.646, "c": 15.105, "beta": 110.68}, "sites": [["Ca", "4i", 0.0303, 0, 0.3811], ["Ca", "4i", 0.1048, 0, 0.9228], ["Ca", "4i", 0.2496, 0, 0.2298], ["Ag", "4i", 0.2527, 0, 0.5995], ["Al", "4i", 0.3652, 0, 0.461], ["Al", "4i", 0.3999, 0, 0.9214], ["Al", "4i", 0.4495, 0, 0.7641]], "relaxed_in": "r²SCAN", "starting_structure": "a calculated one from the Alexandria database"}, "ground_state": {"method": "r²SCAN", "program": "dft", "energy_above_hull_meV_per_atom": 63, "magnetic_order": "none"}, "notes_on_the_results": {"notes": ["By Löwdin's projections, Al1's p orbital along the axis of Vzz holds 0.95 electrons, and the two across it 0.82 each on average; Al2's p orbital along the axis of Vzz holds 0.81 electrons, and the two across it 0.93 each on average; Al3's p orbital along the axis of Vzz holds 0.85 electrons, and the two across it 0.92 each on average. These counts move charge from anions to cations, so they compare only between sites with like neighbours, and to about 0.03 electron. In our tests an imbalance of under 0.2 electron followed the gradient poorly.", "At Ca1, Ca2, Ca3 and Ag, a coarser mesh of k-points may change the gradient by up to a quarter, or by 0.04 × 10²¹ V/m² where it is small.", "Where the asymmetry is near 1, Vzz's sign and axis say little."]}, "run_times": {"this_property": ["r²SCAN single point with electric field gradients, 2 runs (14 atoms): 11 s (288 k-points) and 25 s (576 k-points) on 16 vCPUs (AMD EPYC).", "r²SCAN single point (14 atoms, 288 k-points): 15 s on 16 vCPUs (AMD EPYC).", "Together these used 14 vCPU-minutes."]}}